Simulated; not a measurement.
{"formula": "Pr2Mn3Sb4S12", "space_group": "P-1", "property": "orbital make-up of the electronic states", "method": {"name": "r²SCAN, with Löwdin's projections of the states", "program": "our DFT code", "known_error": "In our tests on 61 crystals, our DFT code and VASP agreed within 0.05 eV on a centre and 1 point on a share nine times in ten, but another choice of orbitals often changes a share by 10 to 60% of itself, and typically moves a centre by 0.1 eV, or by 0.3 for an early metal's d and 0.7 for a metal's p."}, "notes": ["Our DFT code projects the states on free atoms' orbitals, made orthogonal by Löwdin's method, and our own script averages over energy, so counts and shares are approximate.", "A shell's centre is the mean energy of the middle 80% of its filled states, over all its element's atoms, and its marks are the means around their 10% and 90% points. Its count includes its share of the bonds, so a formally empty shell has one too.", "Energies are from the valence-band top, and states are counted down to −12 eV, or −17 for Pr 5d, Sb 5s, Sb 5p and S 3p. A shell may have gaps between its marks, so its centre is a mean and needn't be a level. Weight in a distant band can pull a mark far out, and the centre too.", "The shares of the highest filled and the lowest empty state are means over any states that are degenerate with them. Those within 0.3 eV can differ, since a flatter band nearby can outweigh that state.", "The rest of the states lies in shells that aren't named, such as most elements' outer s, or in no orbital, as between the atoms. Most metals' empty p shells aren't projected on, so their neighbours' counts and shares take in part of that weight.", "The d shell of Pr is wide enough to take in part of the neighbours' states, so its weight in the filled states can be too high.", "These states are calculated without spin–orbit coupling, which would split Sb 5p.", "The remaining notes are on the crystal's structure and ground state.", "Pr is calculated as trivalent, with its 4f electrons held in the core, so their moment and levels are left out. Its PAW file is pslibrary's, regenerated with an added f projector that was set by agreement with VASP.", "The ground state's values with spin–orbit coupling are our DFT code's without it, plus the changes that VASP finds in r²SCAN, since our DFT code can't add it with our PAW files that hold 4f electrons in the core.", "r²SCAN can choose the wrong magnetic order, or give one to a crystal that really has none."], "caution": "The crystal's structure or ground state is in some doubt; see the notes after the results.", "structure": {"cell": {"a": 3.925, "b": 10.238, "c": 12.189, "alpha": 93.56, "beta": 98.19, "gamma": 100.91}, "sites": [["Pr", "2i", 0.1187, 0.3441, 0.861], ["Mn", "1a", 0, 0, 0], ["Mn", "2i", 0.2297, 0.9952, 0.3831], ["Sb", "2i", 0.2702, 0.7378, 0.8199], ["Sb", "2i", 0.4735, 0.6653, 0.4494], ["S", "2i", 0.0953, 0.4722, 0.6493], ["S", "2i", 0.136, 0.0842, 0.1967], ["S", "2i", 0.1847, 0.8629, 0.5442], ["S", "2i", 0.2633, 0.439, 0.1038], ["S", "2i", 0.4139, 0.8223, 0.0224], ["S", "2i", 0.4864, 0.195, 0.709]], "relaxed_in": "r²SCAN", "starting_structure": "a measured one from the Crystallography Open Database"}, "values": {"filled_shells": {"Pr 5d": {"electrons_per_atom": 1.8, "centre_eV": null, "lower_mark_eV": null, "upper_mark_eV": -1.3}, "Mn 3d": {"electrons_per_atom": 5.3, "centre_eV": -2.79, "lower_mark_eV": -4.3, "upper_mark_eV": -0.9}, "Sb 5s": {"electrons_per_atom": 1.9, "centre_eV": -8.41, "lower_mark_eV": -13.8, "upper_mark_eV": -1.5}, "Sb 5p": {"electrons_per_atom": 2.3, "centre_eV": null, "lower_mark_eV": null, "upper_mark_eV": -1.7}, "S 3p": {"electrons_per_atom": 4.8, "centre_eV": -2.99, "lower_mark_eV": -5.4, "upper_mark_eV": -1.0}}, "shares_within_0.3_eV_of_the_valence_band_top_percent": {"S 3p": 58, "Mn 3d": 28, "Sb 5s": 4, "Sb 5p": 4, "Pr 5d": 2, "the rest": 4}, "shares_within_0.3_eV_of_the_conduction_band_bottom_percent": {"Pr 5d": 47, "Sb 5p": 21, "S 3p": 10, "Mn 3d": 10, "the rest": 12}, "shares_of_the_highest_filled_state_percent": {"S 3p": 59, "Mn 3d": 23, "Sb 5s": 8, "Sb 5p": 5, "Pr 5d": 1, "the rest": 4}, "shares_of_the_lowest_empty_state_percent": {"Pr 5d": 39, "Sb 5p": 30, "S 3p": 9, "Mn 3d": 7, "the rest": 15}}, "ground_state": {"method": "r²SCAN", "program": "our DFT code", "energy_above_hull_meV_per_atom": 9, "magnetic_order_without_4f_moments": "antiferromagnetic"}, "notes_on_the_results": {"notes": ["Part of Pr 5d lies far down, among the s bands, which pull its lower mark down to −12.2 eV, and can pull its centre too, which comes out at −3.98 eV, so neither is given as a value.", "Part of Sb 5p lies far down, among the s bands, which pull its lower mark down to −12.5 eV, and can pull its centre too, which comes out at −4.78 eV, so neither is given as a value.", "The remaining notes are on the crystal's structure and ground state.", "The crystal's relaxation began in space group C2/m with 21 atoms in the primitive cell, and didn't keep that symmetry.", "Without a U, the gap in r²SCAN of a compound with moments on an open d shell can be several times too narrow."]}, "run_times": {"this_property": ["Our DFT code, r²SCAN single point with density of states (42 atoms, 36 k-points, 240-point k-mesh for the density of states, spin-polarised): 6.4 min on 16 vCPUs (AMD EPYC)."]}}